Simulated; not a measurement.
{"formula": "Ti3FeB7", "space_group": "Cmcm", "property": "plasma frequency and Fermi velocity", "method": {"name": "r²SCAN", "program": "The DFT code and BoltzTraP2 26.3.1", "known_error": "In our tests on 28 metals, its plasma frequencies missed the measured ones by 13% in the median and were mostly too high, most of all in the magnets Fe and FeSn, at 1.7 and 2.6 times the measured."}, "notes": ["BoltzTraP2 interpolated the bands from 3678 irreducible k-points. The sums over the Fermi surface are at 300 K, without spin–orbit coupling. The plasma frequency is Drude's, unscreened. All electrons are taken to have one mean free path λ, which isn't calculated. Correlations that make electrons heavier are left out.", "The remaining notes are on the crystal's structure and ground state.", "r²SCAN puts the magnetic metals Cr, Fe and Co too low in energy beside many of their compounds, so one that has been made can seem unstable, most of all where that element is among its competing phases."], "structure": {"cell": {"a": 3.088, "b": 14.058, "c": 8.671}, "sites": [["Ti", "4c", 0, 0.2477, 0.25], ["Ti", "8f", 0, 0.1068, 0.5515], ["Fe", "4c", 0, 0.0476, 0.25], ["B", "4c", 0, 0.4338, 0.25], ["B", "8f", 0, 0.2722, 0.5325], ["B", "8f", 0, 0.3678, 0.6513], ["B", "8f", 0, 0.486, 0.5943]], "relaxed_in": "r²SCAN", "starting_structure": "a calculated one from the Alexandria database"}, "values": {"plasma_frequency_eV": 3.02, "rms_fermi_velocity_1e5_m_per_s": 2.98, "resistivity_times_mean_free_path_1e-16_ohm_m2": 17.0, "lowest_plasma_frequency_eV": 2.52, "highest_plasma_frequency_eV": 3.66, "resistivity_times_mean_free_path_along_best_axis_1e-16_ohm_m2": 12.3, "resistivity_times_mean_free_path_along_worst_axis_1e-16_ohm_m2": 23.9}, "ground_state": {"method": "r²SCAN", "program": "dft", "energy_above_hull_meV_per_atom": 122, "magnetic_order": "none"}, "notes_on_the_results": {"notes": ["The plasma frequency is 3.66 eV along a, 2.74 along c and 2.52 along b, with a root mean square of 3.02. On their own k-mesh, these sums have 0.34 states per eV and atom at the Fermi level.", "The resistivity times λ is 12.3 × 10⁻¹⁶ Ω m² along a, 19.0 along c and 23.9 along b, with a harmonic mean of 17.0."]}, "run_times": {"this_property": ["r²SCAN single point with band energies, 11 runs (22 atoms, 240 k-points): from 7 s (bands at 96 k-points) to 83 s (bands at 1,405 k-points) on 16 vCPUs, summing to 6.5 min.", "BoltzTraP2, band interpolation and Boltzmann transport, 4 runs (22 atoms, 7 bands): from 3 s (96 irreducible k-points) to 10 s (1,405 irreducible k-points) on 4 vCPUs (AMD EPYC), summing to 21 s.", "BoltzTraP2, band interpolation and Boltzmann transport (22 atoms, 7 bands, 3,678 irreducible k-points): 53 s on 32 vCPUs (AMD EPYC).", "Together these used 2.2 vCPU-hours."]}}